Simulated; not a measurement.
{"material": "amorphous As₅S₅₀Te₄₅", "nominal_atomic_percent": {"As": 5.0, "S": 50.0, "Te": 45.0}, "how_its_cells_were_made": "A learned potential (a NEP) cooled 6 melts of about 100 atoms (starting temperature 1200 K) at 0.7 K/ps, under 0.3 GPa, and another, PET-MAD, annealed them. VASP, in r²SCAN+rVV10 without spin, then relaxed each glass's atoms and volume at 0 K. The melts were cooled under a load, which was chosen to bring six trial glasses near their measured densities. So fast a quench leaves more disorder than a real glass has, and the composition may really crystallise or unmix.", "cell": "Number 4 of 6. One cell's values scatter about the glass's.", "atoms_in_the_cell": {"As": 6, "S": 50, "Te": 45}, "structure": {"method": "A learned potential's quench, last relaxed in r²SCAN+rVV10 by our DFT code.", "cubic_cell_side_angstrom": 14.522, "positions_angstrom": {"As": [[13.48, 12.47, 0.78], [4.39, 8.58, 7.33], [14.06, 3.47, 1.21], [6.81, 9.53, 9.56], [9.59, 13.43, 11.3], [11.4, 11.22, 13.22]], "S": [[3.79, 7.97, 2.07], [5.24, 7.44, 5.58], [2.52, 5.59, 13.86], [2.28, 9.66, 10.5], [13.07, 1.57, 0.51], [14.35, 3.94, 7.98], [14.42, 3.4, 11.55], [7.89, 3.71, 4.04], [4.74, 11.79, 5.66], [7.72, 1.83, 8.3], [0.45, 13.92, 11.26], [1.03, 6.68, 3.88], [1.05, 13.94, 3.25], [11.72, 12.47, 11.31], [1.64, 5.48, 5.31], [5.75, 2.3, 11.75], [2.97, 2.81, 1.03], [3.6, 3.22, 7.01], [4.85, 1.9, 6.08], [14.06, 5.6, 9.01], [13.96, 12.33, 5.7], [12.0, 10.49, 8.06], [0.09, 2.69, 3.25], [8.61, 11.83, 12.43], [12.68, 0.89, 9.2], [14.28, 7.71, 0.51], [7.49, 9.91, 7.44], [4.1, 10.31, 11.29], [9.1, 8.55, 12.21], [2.18, 7.65, 10.31], [11.2, 2.07, 9.88], [1.92, 10.98, 0.93], [11.33, 12.88, 0.28], [8.92, 12.56, 9.21], [9.59, 1.7, 13.48], [12.75, 5.5, 5.57], [11.66, 9.52, 1.55], [2.4, 13.47, 11.79], [0.92, 12.17, 4.28], [2.39, 14.36, 8.14], [13.04, 10.57, 2.45], [9.44, 6.61, 12.67], [1.36, 0.71, 6.61], [5.09, 11.72, 14.15], [1.98, 12.37, 8.32], [9.53, 11.71, 2.72], [5.21, 11.19, 9.79], [5.41, 7.79, 9.16], [6.0, 0.71, 0.45], [13.72, 11.1, 13.59]], "Te": [[9.3, 7.41, 4.6], [10.42, 13.34, 7.53], [11.27, 0.07, 3.56], [5.62, 0.58, 8.53], [0.89, 9.21, 6.81], [10.08, 4.71, 4.9], [5.43, 5.71, 12.35], [8.95, 0.99, 6.41], [6.07, 7.66, 14.06], [12.94, 8.33, 11.18], [7.17, 11.46, 0.84], [3.36, 5.52, 1.67], [1.62, 7.77, 13.56], [5.74, 10.76, 3.27], [6.68, 5.75, 6.49], [14.36, 12.25, 9.56], [8.23, 10.69, 4.42], [12.38, 6.71, 13.85], [2.03, 9.42, 2.81], [13.04, 6.88, 3.74], [6.59, 12.24, 6.94], [0.36, 2.06, 9.78], [12.73, 2.12, 4.66], [11.82, 4.93, 1.6], [9.74, 7.29, 8.63], [2.22, 6.93, 7.76], [10.64, 3.69, 8.06], [7.73, 14.33, 1.82], [6.18, 14.49, 11.24], [9.19, 7.37, 1.88], [11.93, 2.23, 12.99], [6.68, 6.07, 1.75], [11.81, 11.92, 4.51], [9.01, 2.45, 2.3], [4.69, 1.79, 2.28], [2.63, 0.78, 13.41], [3.53, 12.74, 1.22], [5.02, 4.61, 8.37], [12.73, 8.55, 6.88], [8.03, 4.95, 11.43], [3.34, 2.67, 11.55], [8.38, 3.67, 14.22], [2.9, 0.61, 4.62], [10.61, 9.5, 10.23], [11.66, 5.65, 9.88]]}}, "density": {"method": "The volume that VASP's r²SCAN+rVV10 gave after the learned potential's quench.", "known_error": "It was about 4% under the measured density in 32 chalcogenide glasses and films.", "g_per_cm3": 4.23}, "thermal_conductivity": {"method": "Calculated by the harmonic theory of Allen and Feldman, in r²SCAN+rVV10 without spin, by our plane-wave PAW DFT code. That relaxed the cell's atoms again at its volume, to 0.003 eV/Å, and found its force constants by perturbation theory, at 300 eV and Γ. They were interpolated to 4×4×4 wavevectors. The long-ranged forces of the Born charges are left out in this cell, where the filled and empty levels at that k-point, which may be a defect's, lie within 0.5 eV, and the levels there are smeared by 0.05 eV. A mode's diffusivity sums its couplings to the others by the heat flux, and we gave that sum's delta function a Gaussian's standard deviation of 0.38 meV, which is four spacings of the lower half of the modes. The modes have Bose–Einstein statistics, and the structure is frozen at every temperature. Anharmonicity, the long free paths of sound waves, any electrons' heat and a film's interfaces are left out.", "known_error": "It usually reads low, and it failed its check on changes. For about 35 chalcogenide glasses and films at room temperature, it gave a median of about 0.75 of the measured value, and 0.6 to 1.15 for eight in ten. Most bulk selenides read about 0.7, as did Ge₂Sb₂Te₅, the best-measured film, while one laboratory's films and two Te-rich glasses mostly read high. It followed the changes among bulk Ge–Ga–Se glasses, but among like tellurides it did worse than assuming none. Other temperatures are unchecked, and many such glasses soften or crystallise below 600 K.", "at_300_k_w_per_m_k": 0.134, "along_x_y_and_z_at_300_k_w_per_m_k": [0.133, 0.132, 0.136], "by_temperature_w_per_m_k": {"100 K": 0.124, "150 K": 0.13, "200 K": 0.132, "250 K": 0.133, "300 K": 0.134, "400 K": 0.134, "500 K": 0.135, "600 K": 0.135}}, "run_times": ["r²SCAN+rVV10 relaxation, perturbation theory and Allen–Feldman sums in our DFT code (101 atoms): 703 s on 16 vCPUs (AMD EPYC)."]}